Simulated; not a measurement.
{"formula": "HfNF", "space_group": "P2_1/c", "property": "electronic permittivity and Born charges", "method": {"name": "HSE06 perturbation theory, with the ions held, on the structure from r²SCAN", "program": "dft", "known_error": "In our tests of HSE06 on 19 crystals without moments, the electronic permittivity was typically 2% from the measured one, and at worst 35% too low."}, "notes": ["The indices and the reflectance, at normal incidence, hold well below the gap and above the vibrations, and the polarisability is by Clausius and Mossotti's relation. A single permittivity is a mean over directions, and the single index and the reflectance follow from the mean electronic permittivity. The principal indices are listed lowest first, and the birefringence is their spread.", "Tensors have x along a and y in the plane of a and b, and a Born tensor is that of the atom at its site's listed position, with a row for each direction of the field.", "The structure's stability wasn't tested in HSE06.", "The values leave out spin–orbit coupling.", "The remaining notes are on the crystal's structure and ground state.", "The gap in r²SCAN is typically 20 to 30% too narrow, by our tests."], "values": {"electronic_permittivity": 4.81, "refractive_index": 2.19, "principal_refractive_indices": [1.836, 2.337, 2.368], "birefringence": 0.532, "reflectance_below_the_gap": 0.14, "electronic_polarisability_Å3_per_formula_unit": 4.96, "electronic_permittivity_tensor": [[3.43, 0, -0.35], [0, 5.61, 0], [-0.35, 0, 5.4]], "born_charges_e": [{"site": "Hf", "mean": 4.81, "tensor": [[3.51, 0.07, -0.26], [-0.25, 5.66, -0.08], [-0.27, -0.13, 5.27]]}, {"site": "N", "mean": -3.35, "tensor": [[-1.5, -0.08, 0.51], [0.06, -4.38, 0.1], [0.49, 0.58, -4.17]]}, {"site": "F", "mean": -1.47, "tensor": [[-2.01, 0.53, -0.26], [0.59, -1.28, -0.27], [-0.22, -0.28, -1.1]]}]}, "structure": {"cell": {"a": 5.315, "b": 5.29, "c": 5.367, "beta": 99.92}, "sites": [["Hf", "4e", 0.1781, 0.0198, 0.2843], ["N", "4e", 0.0378, 0.747, 0.5086], ["F", "4e", 0.4518, 0.1658, 0.6632]], "relaxed_in": "r²SCAN", "starting_structure": "a calculated one, made by putting other elements into a structure from the Materials Project or the Crystallography Open Database and relaxing it with the learned potential PET-OMat"}, "ground_state": {"method": "r²SCAN", "program": "dft", "energy_above_hull_meV_per_atom": 0, "magnetic_order": "none"}, "run_times": {"this_property": ["HSE06 single point (12 atoms, 3×3×3 k-mesh): 12 s on 16 vCPUs (AMD EPYC).", "HSE06 DFPT permittivity and Born charges with their ground state (12 atoms, 3×3×3 k-mesh, further k-points of its own for the field's response): 91 s on 16 vCPUs (AMD EPYC).", "Together these used 27 vCPU-minutes."]}}